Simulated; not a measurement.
{"formula": "MgRuB2", "space_group": "Pnma", "property": "relaxed structure and formation energy", "method": {"name": "r²SCAN", "program": "dft", "known_error": "On alloys and other crystals with few anions or none in our tests, it missed measured formation enthalpies by 0.05 eV per atom and volumes by 1.5% on average. Its competing phases and elements may have used any of our builds. Put on one zero, their energies agreed within 0.13 meV per atom in nine of ten, but about one magnetic run in fifty ended in another state."}, "notes": ["A learned potential took the relaxation's first steps, and DFT finished it. No distortion of lower symmetry was looked for, except any that an order of spins or orbitals brings, so the crystal may be unstable against one.", "The hull is built from a list of measured and predicted phases of these elements, in the same method. Most of those were relaxed by a learned potential and then loosely by DFT, which in a few left the potential's cell as it was.", "In our tests the cohesive energies of 22 transition metals missed by 0.4 eV per atom on average, and a compound carries its elements' errors in proportion.", "The states at the Fermi level are averaged over about 0.1 eV.", "The formation energy is relative to hcp Mg, hcp Ru and α-rhombohedral B.", "Our list of phases has no other structure of this formula, so none was compared."], "structure": {"cell": {"a": 5.584, "b": 5.037, "c": 6.187}, "sites": [["Mg", "4c", 0.0016, 0.25, 0.1562], ["Ru", "4c", 0.1747, 0.25, 0.6858], ["B", "8d", 0.1421, 0.5772, 0.4731]], "relaxed_in": "r²SCAN", "before_relaxation": {"source": "a calculated one, made by putting other elements into a structure from the Materials Project or the Crystallography Open Database and relaxing it with the learned potential PET-OMat", "space_group": "Pnma", "cell": {"a": 5.68, "b": 5.07, "c": 6.18}, "sites": [["Mg", "4c", 0.003, 0.25, 0.1523], ["Ru", "4c", 0.1702, 0.25, 0.6893], ["B", "8d", 0.1365, 0.5731, 0.464]]}}, "values": {"formation_energy_eV_per_atom": -0.235, "energy_above_hull_meV_per_atom": 69, "cohesive_energy_eV_per_atom": 5.33, "band_gap_eV": 0.0, "states_at_fermi_level_per_eV_per_atom": 0.23, "unenhanced_sommerfeld_coefficient_mJ_per_K2_per_mol_of_atoms": 0.55, "density_g_per_cm3": 5.61, "volume_Å3_per_atom": 10.88, "magnetic_order": "none", "dimensions_of_bonding": 3, "is_polar": false, "nearest_neighbours_Å": {"B–B": 1.74, "Ru–B": 2.12, "Mg–B": 2.45}, "neighbours": {"Mg": "8 B at 2.45 to 2.72 Å, 6 Ru at 2.79 to 3.11 Å and 4 Mg (2 at 3.02 and 2 at 3.17 Å)", "Ru": "6 B (2 at 2.12, 2 at 2.20 and 2 at 2.23 Å), 6 Mg at 2.79 to 3.11 Å and 2 Ru at 2.90 Å", "B": "2 B at 1.74 and 1.80 Å (116° apart), 3 Ru (1 at 2.12, 1 at 2.20 and 1 at 2.23 Å) and 4 Mg at 2.45 to 2.72 Å"}, "lowest_mixture_of_other_formulas": [{"formula": "Mg2RuB6", "space_group": "Pbam", "share_of_atoms": 0.519, "formation_energy_eV_per_atom": -0.272, "structure_is_from": "OQMD"}, {"formula": "Mg2Ru5B4", "space_group": "Pbam", "share_of_atoms": 0.423, "formation_energy_eV_per_atom": -0.385, "structure_is_from": "the Materials Project"}, {"formula": "Mg", "share_of_atoms": 0.058}], "energy_above_that_mixture_meV_per_atom": 69}, "notes_on_the_results": {"notes": ["No moments survive from a start with parallel spins.", "It has no gap, as the valence and conduction bands overlap, by at least 0.61 eV."]}, "run_times": {"relaxation_and_ground_state": ["The learned potential PET-MAD, first guess at the structure, which DFT may not use (16 atoms): 17 s on 4 vCPUs (AMD EPYC).", "r²SCAN single point (16 atoms, 54 k-points, spin-polarised): 8 s on 16 vCPUs (AMD EPYC).", "r²SCAN single point, 3 runs (16 atoms): from 8 s (200 k-points, light settings) to 15 s (504 k-points) on 4 vCPUs (Intel Xeon 6975P-C), summing to 34 s.", "r²SCAN relaxation (16 atoms, 240 k-points, 8 steps): 24 s on 4 vCPUs (AMD EPYC 9R45).", "r²SCAN single point with band energies, 2 runs (16 atoms, 280 k-points): 8 s (bands at 20 k-points) and 13 s (bands at 240 k-points) on 16 vCPUs.", "r²SCAN single point with band energies (16 atoms, 280 k-points, bands at 703 k-points): 3 s on one H100 GPU.", "r²SCAN single point with band energies (16 atoms, 280 k-points, bands at 24 k-points): 15 s on 4 vCPUs (Intel Xeon 6975P-C).", "Together these used 14 vCPU-minutes and 3 s of an H100."]}}